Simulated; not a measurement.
{"material": "amorphous Si₃₄Ge₂₆Te₄₀", "nominal_atomic_percent": {"Ge": 26.0, "Si": 34.0, "Te": 40.0}, "how_its_cells_were_made": "A learned potential (a NEP) cooled 6 melts of about 100 atoms (starting temperature 1200 K) at 0.7 K/ps, under 0.3 GPa, and another, PET-MAD, annealed them. VASP, in r²SCAN+rVV10 without spin, then relaxed each glass's atoms and volume at 0 K. The melts were cooled under a load, which was chosen to bring six trial glasses near their measured densities. So fast a quench leaves more disorder than a real glass has, and the composition may really crystallise or unmix.", "cell": "Number 5 of 6. One cell's values scatter about the glass's.", "atoms_in_the_cell": {"Ge": 26, "Si": 34, "Te": 40}, "structure": {"method": "A learned potential's quench, last relaxed in r²SCAN+rVV10 by our DFT code.", "cubic_cell_side_angstrom": 14.211, "positions_angstrom": {"Ge": [[8.07, 0.29, 13.46], [5.34, 14.2, 9.1], [4.13, 7.25, 7.16], [3.23, 4.35, 5.36], [12.34, 0.09, 14.11], [8.67, 9.42, 2.49], [10.48, 7.09, 0.43], [3.01, 8.79, 3.43], [3.58, 4.71, 0.46], [9.18, 11.31, 3.96], [5.54, 3.52, 4.77], [11.9, 5.18, 6.61], [7.62, 2.73, 12.77], [10.89, 12.39, 2.01], [9.37, 3.52, 11.21], [12.95, 2.16, 12.64], [4.25, 11.09, 6.22], [12.98, 1.78, 7.56], [5.09, 13.38, 6.75], [12.44, 8.58, 14.2], [4.1, 6.63, 4.67], [11.55, 4.95, 4.08], [10.83, 10.71, 8.39], [7.51, 3.07, 8.17], [3.6, 9.72, 14.01], [7.15, 14.19, 5.56]], "Si": [[7.78, 4.47, 0.23], [13.32, 13.68, 6.89], [4.11, 1.12, 12.33], [2.53, 10.76, 1.84], [9.15, 13.36, 6.76], [9.6, 0.02, 8.92], [8.72, 5.69, 10.4], [10.98, 3.1, 7.37], [8.08, 6.83, 14.01], [0.39, 11.66, 1.56], [5.64, 2.36, 9.39], [5.82, 4.29, 1.51], [11.5, 4.04, 12.19], [5.19, 6.0, 8.93], [7.45, 7.12, 11.77], [0.08, 5.49, 6.59], [9.56, 2.37, 9.09], [7.53, 13.01, 3.44], [11.53, 4.95, 0.13], [0.7, 3.42, 13.28], [6.85, 8.3, 1.26], [1.03, 13.21, 5.48], [4.2, 4.77, 12.29], [7.42, 5.44, 8.45], [10.7, 7.01, 7.48], [0.18, 4.2, 2.86], [5.75, 11.8, 2.48], [5.49, 2.89, 11.65], [11.72, 13.71, 10.0], [10.55, 9.13, 10.41], [7.29, 2.38, 5.94], [10.64, 6.87, 9.82], [5.11, 6.72, 11.27], [13.87, 4.88, 0.67]], "Te": [[8.06, 9.47, 10.95], [2.59, 1.97, 0.06], [6.17, 10.6, 0.1], [12.7, 5.64, 10.58], [8.38, 10.93, 6.58], [5.47, 9.85, 4.17], [3.64, 8.77, 11.48], [1.62, 10.82, 6.0], [3.19, 13.8, 10.52], [12.67, 2.52, 3.51], [1.86, 4.4, 11.26], [12.81, 10.0, 2.26], [4.28, 7.55, 1.19], [5.48, 13.87, 13.81], [13.53, 1.3, 10.19], [9.88, 3.51, 1.4], [8.9, 0.33, 2.02], [10.7, 13.33, 12.22], [2.99, 0.56, 6.03], [0.5, 7.19, 0.08], [0.33, 12.81, 13.54], [5.73, 2.02, 2.63], [4.92, 9.55, 8.13], [0.84, 3.09, 6.74], [9.5, 10.79, 0.35], [11.35, 13.29, 5.35], [6.63, 5.74, 3.55], [0.01, 6.39, 4.16], [10.33, 7.48, 3.03], [1.49, 7.23, 7.83], [7.62, 13.35, 10.32], [11.97, 9.0, 6.67], [8.28, 6.99, 6.65], [9.67, 2.69, 5.16], [3.53, 12.95, 2.54], [13.39, 12.05, 8.89], [12.47, 9.85, 11.91], [2.37, 3.08, 3.15], [3.87, 3.89, 8.44], [0.21, 13.72, 3.1]]}}, "density": {"method": "The volume that VASP's r²SCAN+rVV10 gave after the learned potential's quench.", "known_error": "It was about 4% under the measured density in 32 chalcogenide glasses and films.", "g_per_cm3": 4.6}, "thermal_conductivity": {"method": "Calculated by the harmonic theory of Allen and Feldman, in r²SCAN+rVV10 without spin, by our plane-wave PAW DFT code. That relaxed the cell's atoms again at its volume, to 0.003 eV/Å, and found its force constants by perturbation theory, at 300 eV and Γ. They were interpolated to 4×4×4 wavevectors. The long-ranged forces of the Born charges are left out in this cell, where the filled and empty levels at that k-point, which may be a defect's, lie within 0.5 eV, and the levels there are smeared by 0.05 eV. A mode's diffusivity sums its couplings to the others by the heat flux, and we gave that sum's delta function a Gaussian's standard deviation of 0.45 meV, which is four spacings of the lower half of the modes. The modes have Bose–Einstein statistics, and the structure is frozen at every temperature. Anharmonicity, the long free paths of sound waves, any electrons' heat and a film's interfaces are left out.", "known_error": "It usually reads low, and it failed its check on changes. For about 35 chalcogenide glasses and films at room temperature, it gave a median of about 0.75 of the measured value, and 0.6 to 1.15 for eight in ten. Most bulk selenides read about 0.7, as did Ge₂Sb₂Te₅, the best-measured film, while one laboratory's films and two Te-rich glasses mostly read high. It followed the changes among bulk Ge–Ga–Se glasses, but among like tellurides it did worse than assuming none. Other temperatures are unchecked, and many such glasses soften or crystallise below 600 K.", "at_300_k_w_per_m_k": 0.175, "along_x_y_and_z_at_300_k_w_per_m_k": [0.176, 0.172, 0.176], "by_temperature_w_per_m_k": {"100 K": 0.155, "150 K": 0.166, "200 K": 0.171, "250 K": 0.173, "300 K": 0.175, "400 K": 0.176, "500 K": 0.177, "600 K": 0.178}}, "run_times": ["r²SCAN+rVV10 relaxation, perturbation theory and Allen–Feldman sums in our DFT code (100 atoms): 656 s on 16 vCPUs (AMD EPYC)."]}